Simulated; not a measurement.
{"formula": "Na3FeSiO4(BO3)", "space_group": "P2_1/m", "property": "magnetic ground state among collinear orders", "method": {"name": "r²SCAN+U (U = 2.5 eV on Fe)", "program": "dft", "known_error": "On oxides and halides with a U in our tests, it told rightly whether a magnet has a net moment or is an antiferromagnet in 158 of 184, missed measured ordered moments by 0.3 μB on average, and gave an order to 10 of 11 that really have none. Its competing phases and elements may have used any of our builds. Put on one zero, their energies agreed within 0.13 meV per atom in nine of ten, but about one magnetic run in fifty ended in another state."}, "notes": ["The moments are spins alone, and a site's is that within a sphere whose radius is about 0.4 of its atom's shortest bond.", "A label such as O1 counts that element's sites, in the structure's order.", "In our tests on oxides, the gap in r²SCAN with a U missed measured ones by 0.5 eV on average, and was about as often too wide as too narrow."], "caution": "Some of these results are doubtful; see the notes after them.", "structure": {"cell": {"a": 5.134, "b": 6.702, "c": 8.778, "beta": 92.13}, "sites": [["Na", "2e", 0.2243, 0.25, 0.0885], ["Na", "4f", 0.2603, 0.5121, 0.7318], ["Fe", "2e", 0.7884, 0.25, 0.6602], ["Si", "2e", 0.2774, 0.25, 0.4215], ["B", "2e", 0.7246, 0.25, 0.9327], ["O", "2e", 0.1177, 0.25, 0.5782], ["O", "2e", 0.5293, 0.25, 0.8185], ["O", "2e", 0.5904, 0.25, 0.4744], ["O", "2e", 0.6865, 0.25, 0.0813], ["O", "2e", 0.9651, 0.25, 0.8667], ["O", "4f", 0.2149, 0.0564, 0.3162]], "relaxed_in": "r²SCAN+U (U = 2.5 eV on Fe)", "starting_structure": "a calculated one from the Materials Project"}, "values": {"magnetic_order": "antiferromagnetic", "kind_of_order_is_decided_in_this_method": true, "net_moment_μB_per_formula_unit": 0.0, "site_moments_μB": {"Fe": [3.58, -3.58], "O1": [0.06, -0.06], "O2": [0.09, -0.09], "O3": [0.06, -0.06], "O4": [0.06, -0.06], "O5": [0.09, -0.09], "O6": [0.08, -0.08]}, "list_of_orders": [{"order": "the ground state's order (spins opposed in half of the Fe–Fe pairs at 4.93 Å, none at 5.13 Å and half at 7.11 Å)", "energy_meV_per_magnetic_atom": -13.1}, {"order": "spins opposed in half of the Fe–Fe pairs at 4.93 Å, all at 5.13 Å and half at 7.11 Å", "energy_meV_per_magnetic_atom": -9.9}, {"order": "spins opposed in all of the Fe–Fe pairs at 4.93 Å, none at 5.13 Å and all at 7.11 Å", "energy_meV_per_magnetic_atom": -4.2}, {"order": "spins opposed in all of the Fe–Fe pairs at 4.93 Å, none at 5.13 Å and none at 7.11 Å", "energy_meV_per_magnetic_atom": -4.1}, {"order": "parallel spins", "energy_meV_per_magnetic_atom": 0}]}, "ground_state": {"method": "r²SCAN+U", "program": "dft", "energy_above_hull_meV_per_atom": 41}, "notes_on_the_results": {"notes": ["By their coarse meshes of k-points, the list's energies can be several meV off.", "Spins are opposed in half of the Fe–Fe pairs at 4.93 Å and in none at 5.13 Å. The spins form (011) layers 1.0 to 4.4 Å apart, two up and two down.", "This is the lowest state found from 11 collinear starts. The list's distances and energies, per Fe, are from rougher runs with fewer k-points, on the structure relaxed from parallel spins. With the full k-points, and relaxed only where that promised a gain, this state lies 13.1 meV per Fe below parallel spins. Relaxing this order promised next to no gain, so its structure is the one to which the parallel start relaxed. The list leaves out further states, from −0.1 up."]}}